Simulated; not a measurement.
{"formula": "Nd3Os4Ge13", "space_group": "Pm-3n", "property": "relaxed structure and formation energy", "method": {"name": "r²SCAN", "program": "our DFT code", "known_error": "On compounds of trivalent lanthanides with 4f in the core in our tests, it missed measured volumes by 1.5% and five formation enthalpies by 0.1 eV per atom on average. Its competing phases and elements may have used any of our builds. Put on one zero, their energies agreed within 0.13 meV per atom in nine of ten, but about one magnetic run in fifty ended in another state."}, "notes": ["A learned potential took the relaxation's first steps, and DFT finished it. No distortion of lower symmetry was looked for, except any that an order of spins or orbitals brings, so the crystal may be unstable against one.", "The values with spin–orbit coupling rest on a further run, with no atom moved. All the others leave it out. The coupling's change in the states at the Fermi level is from a coarse mesh of k-points, which in our tests left it up to 0.06 per eV per atom off.", "The hull is built from a list of measured and predicted phases of these elements, in the same method. Most of those were relaxed by a learned potential and then loosely by DFT, which in a few left the potential's cell as it was.", "The states at the Fermi level are averaged over about 0.1 eV.", "A label such as Ge1 counts that element's sites, in the structure's order.", "The formation energy is relative to double hcp Nd, hcp Os and diamond Ge.", "Our list of phases has no other structure of this formula, so none was compared.", "Nd is calculated as trivalent, with its 4f electrons held in the core, so their moment and levels are left out. Its PAW file is pslibrary's, regenerated with an added f projector that was set by agreement with VASP.", "Holding 4f in the core leaves false steps in formation energy from one lanthanide to the next. The energy above the hull mostly cancels these steps. A frozen 4f shell overstates the lanthanides' contraction.", "Its values with spin–orbit coupling are our DFT code's without it, plus the changes that VASP finds in r²SCAN, since our DFT code can't add it with our PAW files that hold 4f electrons in the core."], "values": {"formation_energy_eV_per_atom": -0.32, "energy_above_hull_meV_per_atom": 66, "band_gap_eV": 0.0, "states_at_fermi_level_per_eV_per_atom": 0.42, "unenhanced_sommerfeld_coefficient_mJ_per_K2_per_mol_of_atoms": 0.98, "density_g_per_cm3": 9.35, "volume_Å3_per_atom": 18.99, "magnetic_order_without_4f_moments": "none", "formation_energy_with_spin_orbit_eV_per_atom": -0.319, "band_gap_with_spin_orbit_eV": 0.0, "states_at_fermi_level_with_spin_orbit_per_eV_per_atom": 0.47, "dimensions_of_bonding": 3, "is_polar": false, "nearest_neighbours_Å": {"Os–Ge": 2.5, "Ge–Ge": 2.63, "Nd–Os": 3.23}, "neighbours": {"Nd": "4 Os at 3.23 Å and 12 Ge (8 at 3.25 and 4 at 3.27 Å)", "Os": "6 Ge at 2.50 Å and 3 Nd at 3.23 Å", "Ge1": "12 Ge at 2.96 Å [icosahedron]", "Ge2": "2 Os at 2.50 Å, 8 Ge (1 at 2.63 and 7 at 2.96 to 3.32 Å) and 3 Nd (2 at 3.25 and 1 at 3.27 Å)"}, "lowest_mixture_of_other_formulas": [{"formula": "NdOsGe3", "space_group": "I4mm", "share_of_atoms": 0.75, "formation_energy_eV_per_atom": -0.503, "structure_is_by_analogy": true}, {"formula": "OsGe2", "space_group": "C2/m", "share_of_atoms": 0.15, "formation_energy_eV_per_atom": -0.057, "structure_is_from": "the Materials Project"}, {"formula": "Ge", "share_of_atoms": 0.1}], "energy_above_that_mixture_meV_per_atom": 66}, "structure": {"cell": {"a": 9.124}, "sites": [["Nd", "6c", 0.25, 0, 0.5], ["Os", "8e", 0.25, 0.25, 0.25], ["Ge", "2a", 0, 0, 0], ["Ge", "24k", 0, 0.1443, 0.291]], "relaxed_in": "r²SCAN", "before_relaxation": {"source": "a calculated one from the Materials Project", "space_group": "Pm-3n", "cell": {"a": 9.192}, "sites": [["Nd", "6c", 0.25, 0, 0.5], ["Os", "8e", 0.25, 0.25, 0.25], ["Ge", "2a", 0, 0, 0], ["Ge", "24k", 0, 0.1467, 0.2985]]}}, "notes_on_the_results": {"notes": ["The relaxed crystal is itself among the listed phases, one from the Materials Project, and the Materials Project or the COD lists a sample in its space group.", "No lower state came from starting with parallel or opposed spins."]}, "run_times": {"relaxation_and_ground_state": ["The learned potential PET-OMat, first guess at the structure, which DFT may not use (40 atoms): 7 s on 4 vCPUs (AMD EPYC).", "Our DFT code, r²SCAN single point, 10 runs: from 20 s (40 atoms, 4×4×4 k-mesh, light settings) to 2.8 min (80 atoms, 32 k-points, spin-polarised, light settings) on 16 vCPUs (Intel Xeon), summing to 9.5 min.", "Our DFT code, r²SCAN single point (40 atoms, 54 k-points, light settings): 34 s on 4 vCPUs (Intel Xeon).", "Our DFT code, r²SCAN relaxation, 2 runs (40 atoms): 41 s (54 k-points, 5 steps) and 56 s (128 k-points, 2 steps) on 16 vCPUs (Intel Xeon).", "Our DFT code, r²SCAN single point with band energies (40 atoms, 54 k-points, bands at 28 k-points): 47 s on 16 vCPUs (Intel Xeon)."]}}